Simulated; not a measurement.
{"material": "amorphous Si₆₃Al₃₇ oxynitride with 35% N", "family": "silicate glasses and oxynitrides", "design": {"base": "Si", "second": "Al", "second_percent": 37, "third": null, "third_percent": 0, "fourth": null, "fourth_percent": 0, "nitrogen": 35}, "nominal_atomic_percent": {"Al": 14.54, "N": 21.25, "O": 39.46, "Si": 24.76}, "method": "One cell of this glass, which learned potentials quenched from the melt and DFT then relaxed. One cell's values scatter about the glass's. Springs kept the hot anions from pairing. So fast a quench leaves more disorder than a real glass has, and the composition may really crystallise or unmix. VASP then calculated the cells in r²SCAN+rVV10 at one k-point, without spin. A cell counts as relaxed if no force is over 0.15 eV/Å. A learned potential proposes how the ions follow a strain or a field, and directions in which it slides are pinned. That can leave one cell's modulus a fifth too high. The moduli are Voigt's averages, an upper bound. Neighbours are counted within 1.32 times the cation's usual distance to its three nearest anions, and their means are over the cations. The mean bond length averages each kind of bond's median. The formation energy is from the elements' crystals and molecules, whose runs had their own cutoff and k-meshes, with no correction. The electrons' responses are plain r²SCAN's. The spectrum is of independent electrons on a finer mesh, with the empty bands raised by HSE06's shift. Tauc's line is fitted where α is 30,000 to 200,000 per cm, and no gap is given where it ends well below the cells' lowest transitions. The index is at 633 nm, from ε∞ in a finite field, with that spectrum's dispersion.", "check_against_measurements": {"summary": "Against measurements on dense films and bulk glasses of oxides and oxynitrides, this method's mean error, and its root-mean-square error in a change, were: density 1% low and 5% (45 cases); Young's modulus 18% low and 21% (29 cases); index 1% high and 3% (34 cases); dielectric constant κ 3% low and 37% (76 cases); Tauc gap 13% low and 23% (31 cases, and 1 with no value). Over amorphous materials of all sorts, they were 1% high and 2% for 50 bond lengths, and 1% high and 13% for 53 coordination numbers. No formation energy or thermal conductivity was compared.", "properties": {"density": {"bar": "met", "least_change_taken_as_resolved": "12%"}, "Young's modulus": {"bar": "missed, with an error in a change of 21% (23% among films), against a bar of 11% and 64% for predicting no change", "least_change_taken_as_resolved": "26%"}, "refractive index": {"bar": "missed, with an error in a change of 4.1% among films, against a bar of 3.5% and 19% for predicting no change", "least_change_taken_as_resolved": "7%"}, "dielectric constant κ": {"bar": "missed, with an error in a change of 37% (45% among films), against a bar of 15% and 90% for predicting no change", "least_change_taken_as_resolved": "45%"}, "Tauc gap": {"bar": "missed, with an error in a change of 23%, against a bar of 9% and 39% for predicting no change", "least_change_taken_as_resolved": "26%"}, "mean bond length": {"bar": "missed, with an error in a change of 2.7% among films, against a bar of 2% and 22% for predicting no change", "least_change_taken_as_resolved": "4%"}, "mean coordination number": {"bar": "missed, with an error in a change of 13% (15% among films), against a bar of 10% and 69% for predicting no change", "least_change_taken_as_resolved": "17%"}}}, "atoms_in_the_cell": {"Al": 15, "N": 21, "O": 39, "Si": 24}, "density_g_per_cm3": 2.872, "youngs_modulus_gpa": 168.595, "mean_coordination": 4.077, "mean_bond_length_angstrom": 1.735, "formation_energy_ev_per_atom": -2.34, "bulk_modulus_gpa": 108.21, "shear_modulus_gpa": 67.964, "failures": [], "structure_from_the_learned_potential": {"cubic_cell_side_angstrom": 10.499, "positions_angstrom": {"Al": [[9.399, 7.79, 5.909], [1.463, 1.874, 5.629], [8.772, 5.518, 4.827], [1.474, 9.558, 5.719], [2.392, 10.481, 2.211], [1.143, 6.515, 6.777], [8.004, 1.369, 1.89], [6.681, 10.027, 9.958], [0.916, 6.733, 9.794], [2.417, 4.031, 4.239], [4.54, 1.917, 5.887], [9.483, 2.573, 7.22], [7.063, 3.061, 0.003], [1.019, 3.855, 8.417], [6.316, 6.892, 1.622]], "N": [[7.683, 1.179, 10.493], [5.201, 5.287, 6.862], [5.827, 3.738, 9.229], [5.855, 2.53, 4.694], [6.498, 10.068, 8.108], [9.074, 0.884, 8.028], [6.688, 0.532, 2.843], [6.911, 2.901, 1.982], [2.841, 8.57, 5.028], [9.042, 4.45, 3.303], [3.787, 9.528, 8.0], [9.72, 6.035, 6.495], [4.17, 1.837, 7.772], [9.602, 6.736, 9.435], [5.616, 9.36, 0.799], [2.451, 5.466, 5.523], [7.096, 8.155, 2.716], [2.962, 6.948, 7.383], [2.985, 4.279, 2.393], [9.518, 1.651, 2.911], [8.919, 2.916, 5.453]], "O": [[2.39, 6.697, 3.181], [2.125, 1.629, 1.349], [4.674, 6.588, 4.56], [9.408, 7.772, 1.457], [4.842, 9.136, 3.354], [1.596, 8.241, 9.214], [7.199, 6.082, 5.297], [9.301, 7.181, 4.176], [2.1, 0.46, 6.667], [8.499, 9.351, 9.966], [3.723, 2.954, 10.44], [4.777, 10.478, 5.752], [8.309, 4.229, 0.497], [6.988, 3.153, 7.023], [4.401, 6.884, 1.537], [2.975, 9.235, 1.189], [4.411, 2.008, 2.335], [9.109, 9.563, 3.611], [0.843, 3.107, 4.313], [6.733, 5.451, 2.38], [8.476, 9.015, 6.594], [7.425, 0.787, 5.907], [1.091, 3.082, 9.946], [3.06, 2.668, 5.255], [3.151, 4.196, 8.162], [5.662, 8.043, 6.447], [0.571, 8.208, 6.295], [0.474, 0.403, 4.934], [0.792, 2.711, 7.055], [7.141, 7.148, 0.091], [2.204, 0.743, 9.349], [0.777, 10.051, 2.464], [1.043, 5.595, 8.366], [1.942, 6.14, 0.591], [3.024, 0.394, 3.814], [10.404, 0.76, 0.022], [9.59, 3.988, 8.323], [7.56, 5.566, 8.098], [4.14, 7.684, 9.731]], "Si": [[9.192, 5.624, 8.144], [1.286, 1.577, 10.369], [7.927, 10.396, 7.167], [7.295, 2.379, 5.608], [3.916, 9.73, 4.486], [9.053, 0.483, 9.679], [2.905, 5.939, 1.842], [3.515, 5.425, 7.054], [3.343, 2.87, 1.505], [5.26, 9.45, 7.142], [3.069, 8.089, 8.584], [5.883, 2.024, 3.048], [8.651, 7.65, 10.474], [6.154, 9.515, 2.468], [9.705, 3.02, 3.915], [3.079, 0.558, 8.015], [8.739, 8.131, 2.929], [7.849, 4.364, 2.066], [3.083, 6.924, 4.639], [10.221, 0.207, 3.438], [4.271, 3.128, 8.915], [6.415, 4.485, 7.813], [4.218, 8.401, 0.67], [5.768, 6.54, 5.77]]}}, "structure_relaxed_by_dft": {"cubic_cell_side_angstrom": 10.491, "positions_angstrom": {"Al": [[9.391, 7.78, 5.903], [1.473, 1.873, 5.623], [8.768, 5.5, 4.824], [1.469, 9.551, 5.721], [2.39, 10.467, 2.219], [1.136, 6.506, 6.771], [8.004, 1.367, 1.882], [6.674, 10.018, 9.951], [0.912, 6.733, 9.784], [2.414, 4.031, 4.232], [4.546, 1.919, 5.882], [9.48, 2.562, 7.215], [7.072, 3.059, 10.486], [1.023, 3.848, 8.412], [6.306, 6.888, 1.625]], "N": [[7.682, 1.18, 10.481], [5.19, 5.284, 6.864], [5.821, 3.743, 9.233], [5.86, 2.54, 4.688], [6.499, 10.051, 8.104], [9.077, 0.878, 8.022], [6.687, 0.54, 2.841], [6.921, 2.908, 1.976], [2.846, 8.563, 5.036], [9.06, 4.452, 3.29], [3.788, 9.514, 7.992], [9.709, 6.022, 6.484], [4.18, 1.835, 7.769], [9.586, 6.735, 9.424], [5.605, 9.368, 0.8], [2.437, 5.465, 5.517], [7.079, 8.153, 2.722], [2.945, 6.934, 7.388], [2.98, 4.28, 2.393], [9.52, 1.648, 2.898], [8.918, 2.921, 5.442]], "O": [[2.378, 6.701, 3.175], [2.122, 1.622, 1.357], [4.67, 6.57, 4.546], [9.39, 7.761, 1.459], [4.829, 9.139, 3.348], [1.586, 8.246, 9.21], [7.189, 6.048, 5.287], [9.284, 7.172, 4.173], [2.105, 0.461, 6.66], [8.489, 9.343, 9.967], [3.718, 2.94, 10.434], [4.778, 10.472, 5.752], [8.325, 4.226, 0.479], [6.989, 3.164, 7.024], [4.397, 6.883, 1.543], [2.966, 9.234, 1.181], [4.413, 2.009, 2.335], [9.091, 9.561, 3.603], [0.853, 3.093, 4.305], [6.751, 5.452, 2.369], [8.462, 9.006, 6.576], [7.416, 0.797, 5.912], [1.078, 3.075, 9.943], [3.068, 2.678, 5.255], [3.134, 4.188, 8.163], [5.659, 8.028, 6.432], [0.569, 8.195, 6.287], [0.466, 0.408, 4.94], [0.797, 2.706, 7.05], [7.118, 7.152, 0.089], [2.208, 0.741, 9.344], [0.78, 10.024, 2.478], [1.014, 5.588, 8.357], [1.939, 6.137, 0.584], [3.013, 0.4, 3.824], [10.402, 0.738, 0.031], [9.576, 3.977, 8.314], [7.555, 5.573, 8.086], [4.135, 7.667, 9.726]], "Si": [[9.191, 5.618, 8.138], [1.285, 1.57, 10.366], [7.924, 10.388, 7.164], [7.293, 2.391, 5.605], [3.911, 9.724, 4.489], [9.05, 0.48, 9.674], [2.898, 5.939, 1.839], [3.504, 5.419, 7.052], [3.338, 2.867, 1.507], [5.261, 9.433, 7.135], [3.061, 8.08, 8.581], [5.89, 2.035, 3.044], [8.634, 7.646, 10.462], [6.147, 9.518, 2.469], [9.708, 3.016, 3.902], [3.084, 0.555, 8.01], [8.721, 8.124, 2.932], [7.87, 4.367, 2.053], [3.079, 6.921, 4.634], [10.213, 0.206, 3.441], [4.268, 3.126, 8.911], [6.408, 4.491, 7.816], [4.213, 8.401, 0.665], [5.762, 6.523, 5.76]]}}, "run_times": ["melt and quench on the learned potential PET-MAD-S 1.6 (with VASP's single points, to correct its pressure), 6 runs (97 to 102 atoms): 5,309 to 6,424 s each on 4 vCPUs (AMD EPYC).", "r²SCAN+rVV10 relaxation in VASP, 6 runs (97 to 102 atoms): 246 to 646 s each on 16 vCPUs (AMD EPYC).", "r²SCAN response to a field in VASP, 4 runs (97 to 102 atoms): 737 to 1,071 s each on 16 vCPUs (AMD EPYC).", "r²SCAN+rVV10 force constants in VASP, 4 runs (97 to 102 atoms): 348 to 717 s each on 16 vCPUs (AMD EPYC, Intel Xeon).", "r²SCAN+rVV10 elastic constants in VASP, 6 runs (97 to 102 atoms): 545 to 741 s each on 16 vCPUs (AMD EPYC, Intel Xeon).", "HSE06 levels in VASP, 4 runs (97 to 102 atoms): 105 to 130 s each on 16 vCPUs (AMD EPYC).", "r²SCAN optical spectrum in VASP, 4 runs (97 to 102 atoms): 388 to 461 s each on 16 vCPUs (AMD EPYC, Intel Xeon)."]}